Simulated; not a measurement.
{"formula": "GaAlAs2", "space_group": "P-4m2", "property": "point defect", "of": {"defect": "interstitial As"}, "method": {"name": "r²SCAN supercell at one k-point, searched from several starting structures in PBEsol, corrected for its size, and set against HSE06's band edges, with the energies of the states that are stable or nearly so from a larger supercell of 96 atoms", "program": "VASP 6.6.1, with our DFT code for the band edges and the permittivity, and pydefect 0.10.1 for the correction", "known_error": "This sort of defect wasn't checked systematically, but donors' levels deeper than 0.1 eV were 0.4 eV from measured ones on average, and anion vacancies' 0.6 eV, and localised holes were up to 0.8 eV too deep; formation energies were 0.5 eV off for Schottky and Frenkel pairs, nearly all in halides, and a like calculation of neutral oxygen vacancies was 0.8 eV off; those tests had no larger supercell."}, "notes": ["Charges from +3 to −3 were calculated, in a supercell of 48 atoms whose images lie 10.6 Å apart. There, at one mean-value k-point, away from Γ, VASP relaxed 40 defect structures with PBEsol, and then, with r²SCAN, the best at each charge that the defect held. A relaxation stops, often at its first step in the second functional, once it is predicted to gain under 4 meV more in the first or 8 meV in the second, and that gain is counted. One that runs out of steps may have up to 50 meV left. The size correction (after Kumagai and Oba) uses a static permittivity of 11.7 to 11.8 by axis.", "The remaining notes are on the crystal's structure and ground state.", "The gap in r²SCAN is typically 20 to 30% too narrow, by our tests."], "caution": "Some of these results are doubtful; see the notes after them.", "structure": {"cell": {"a": 4.013, "c": 5.668}, "sites": [["Ga", "1a", 0, 0, 0], ["Al", "1c", 0.5, 0.5, 0.5], ["As", "2g", 0, 0.5, 0.2507]], "relaxed_in": "r²SCAN", "starting_structure": "an ordered model of a disordered alloy, made by putting other elements into a structure from the Materials Project or the Crystallography Open Database and relaxing it with the learned potential PET-OMat"}, "values": {"host_band_gap_eV": 1.84, "stable_charges": [3, 1, 0, -1], "transition_levels": [{"charges": "+3/+1", "above_valence_band_eV": 0.09, "below_conduction_band_eV": 1.75}, {"charges": "+1/0", "above_valence_band_eV": null, "below_conduction_band_eV": null}, {"charges": "0/-1", "above_valence_band_eV": 0.83, "below_conduction_band_eV": 1.01, "kind": "hole localised at the defect"}], "formation_energy_with_fermi_level_at_valence_band_top_eV": {"+3": 2.9, "+2": 3.11, "+1": 3.08, "0": 3.42, "-1": 4.25}, "formation_energy_with_fermi_level_in_mid_gap_eV": 3.33, "growth_for_these_energies": {"favours_the_defect": "most", "chemical_potentials_from_elements_at_0_K_eV": {"As": 0.0}, "in_equilibrium_with": ["elemental As"]}, "opposite_growth": {"chemical_potentials_from_elements_at_0_K_eV": {"As": -0.91}, "in_equilibrium_with": ["elemental Ga", "solid AlAs from the Materials Project"], "adds_to_formation_energy_eV": 0.91}, "unpaired_electrons": {"+3": 0, "+1": 0, "0": 1, "-1": 0}}, "ground_state": {"method": "r²SCAN", "program": "our DFT code", "energy_above_hull_meV_per_atom": 4, "magnetic_order": "none"}, "notes_on_the_results": {"notes": ["Aligned by the mean electrostatic potential, HSE06's valence-band top lies 0.20 eV below r²SCAN's, and its conduction-band bottom 0.19 eV above r²SCAN's, whose gap is 1.45 eV with the supercell's settings. Unless it is said below, a deep level stays put while those edges move, so its depth changes by that edge's shift.", "With r²SCAN, VASP also relaxed the states that are stable or nearly so in a larger supercell, of 96 atoms whose images lie 13.9 Å apart, and corrected them likewise. That changed their energies by +0.06 eV at +3, +0.09 eV at +2, 0.00 eV at +1, +0.12 eV at 0, +0.15 eV at 0 with the hole trapped and +0.08 eV at −1. The results include those changes, while the structures, the relaxation that follows a capture and any other state's energy are the first cell's. Counting from the valence-band top, the first cell alone gave (+3/+1) at 0.12 eV; (+1/0) unsettled at 0.18 eV; (0/−1) at 0.90 eV.", "The level (+3/+1) takes more than one electron at once (negative U), and there the charge +2 lies 0.12 eV higher. The level (+1/0) isn't settled, since if the localised hole comes out too deep, it comes out too near the valence band. The crossing (+1/−1) doesn't depend on that, and lies 0.58 eV above the valence-band top. At the level (0/−1) the hole is localised on and around one As (one with 2 Al and 1 Ga neighbours). Its energy is taken from the orbital that it empties, in the distorted cell with that orbital filled, since r²SCAN would spread it out, and moves with the valence-band top from r²SCAN to HSE06.", "At a charge of −1, it has 1 Ga at 2.33 Å, 2 Al at 2.49 to 2.54 Å and 1 As at 2.51 Å, and one As atom has moved 1.3 Å away from it. At a charge of +1, it has 2 Al at 2.53 Å, 3 As at 2.52 to 2.55 Å and 1 Ga at 2.61 Å. At a charge of +3, it has 2 Ga at 2.67 to 2.72 Å, 2 Al at 2.69 to 2.72 Å and 6 As at 2.76 to 2.94 Å. At a charge of 0 the defect has the localised hole. 27% of its orbital is on one As, with 40% in all on three more As, up to 4.5 Å away. The first As's bond to Ga, of 2.33 Å, lengthens by 0.04 Å, and its 2 bonds to Al, of 2.49 to 2.54 Å, lengthen by 0.07 Å.", "These energies put the crystal 4 meV per atom above its competing phases of other formulas, which is within the functional's error, so it is taken as level with them, which narrows the chemical potentials' range or fixes them.", "The following capture's numbers are only for information, and aren't settled, since the carrier is loosely trapped, and in GaN such a one's emission came out 0.8 eV too low. At a charge of 0 the defect can capture an electron from the conduction-band bottom, which frees 1.01 eV. The atoms then move, by 1.9 amu^½ Å in mass-weighted distance, and give 0.21 eV to phonons, so the emission peaks at 0.80 eV. Of that relaxation, 0.04 eV is the correction for the cell's size, mostly for the ions' polarisation beyond it. The motion and its forces are only those within the cell. By the forces that set off that motion, the phonons' mean energy is 31 meV, and so the Huang–Rhys factor is 6.6. That makes the band 0.19 eV wide at half its height in the cold, and 0.26 eV at 300 K. The two states' parabolas cross 0.78 eV up, which is the classical barrier to capture without light. Any error in HSE06's gap passes into these energies.", "That near the valence-band top, and at so high a charge, (+3/+1) may not lie in the gap at all, given the error of the correction for the cell's size.", "These numbers aren't settled, and are only for information. Counted from the valence-band top, the runs put the level (+1/0) at 0.33 eV.", "With the Fermi level at the valence-band top, the formation energy is 9.82 eV at a charge of −3. By these runs that charge is never stable, and in a larger cell the defect may not keep it.", "The size correction reaches 1.8 eV in the first supercell, so the energy at a charge of +3 is less sure. The level (+3/+1) lies inside r²SCAN's own valence band, and would leave the gap if it moved with that edge to HSE06's. In GaN, two holes that spread as far over their neighbours as this one still came out about 0.2 eV too deep in the larger supercell. The charge 0 is stable by only 0.25 eV, which is within this method's error, so it may not be stable at all. Only its likeliest places were calculated, so a lower one may have been missed. Only the nearest neighbours are listed, so longer bonds may be left out.", "Another form of this crystal is 1 meV per atom lower, so this one may be unstable to a distortion that this supercell can't hold."]}, "run_times": {"this_property": ["Our DFT code, r²SCAN single point (4 atoms, 96 k-points): 5 s on 4 vCPUs (AMD EPYC).", "Our DFT code, HSE06 single point with band energies (4 atoms, 245 k-points, bands at 2 k-points): 21 s on 16 vCPUs (AMD EPYC).", "Our DFT code, r²SCAN single point with band energies (4 atoms, 245 k-points, bands at 4 k-points): 5 s on 4 vCPUs (AMD EPYC).", "Our DFT code, r²SCAN DFPT Γ-point phonons, permittivity and Born charges with their ground state (4 atoms, 150 k-points, 968-point k-mesh for the density and further k-points of its own for the field's response): 52 s on 4 vCPUs (AMD EPYC).", "pydefect, finite-size charge corrections, 50 runs: 2 to 3 s each on 4 vCPUs (AMD EPYC), summing to 2.0 min.", "Its runs, timed or not, include those on the perfect crystal, and any on an element, but not those behind its hull of competing phases."]}}